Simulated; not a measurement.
{"formula": "Nd3IrO7", "space_group": "P2_1/c", "property": "refractive index and optical absorption", "method": {"name": "r²SCAN by independent particles, moved to HSE06's gap, without excitons, local fields, phonons or spin–orbit coupling", "program": "our DFT code", "known_error": "We have no test on magnets or with 4f electrons held in the core, and in our tests on 54 other crystals with direct gaps over 1.2 eV, it missed the refractive index measured below the gap by 3% on average."}, "notes": ["The shift exceeds the gap that it corrects, so the strength of the absorption near the edge is uncertain. Where that absorption is strong, the index is uncertain too, even at long wavelengths. In a magnet one shift for all transitions is crude, and those within an ion's own shell, which colour many such crystals, are missing. If p, d or f levels of Ir form a band edge, spin–orbit coupling mixes them, which can brighten a weak or forbidden transition, though not one that parity forbids. The 4f electrons of Nd are held in the core, so every transition from or to them is missing, and the real crystal can absorb light below these onsets.", "Spin–orbit coupling, which is left out, may change the gap and this spectrum.", "Spin–orbit coupling, which is left out, may lower the onsets.", "The onsets share the error of HSE06's gap. In our one test on a magnet of a 4d or 5d metal HSE06's gap was about 2 eV wider than the measured one, and in 44 magnetic insulators of 3d metals it missed by 0.7 eV on average.", "Coordinates of k are in the reciprocal axes of the conventional cell.", "The remaining notes are on the crystal's structure and ground state.", "Nd is calculated as trivalent, with its 4f electrons held in the core, so their moment and levels are left out. Its PAW file is pslibrary's, regenerated with an added f projector that was set by agreement with VASP.", "With spin–orbit coupling a gap in r²SCAN is usually too narrow, so it needn't be nearer the real one than the gap without.", "The ground state's values with spin–orbit coupling are our DFT code's without it, plus the changes that VASP finds in r²SCAN, since our DFT code can't add it with our PAW files that hold 4f electrons in the core.", "The magnetic orders were compared without spin–orbit coupling, which is strong on Ir, and can change which is lowest.", "r²SCAN can choose the wrong magnetic order, or give one to a crystal that really has none."], "caution": "The crystal's structure or ground state is in some doubt; see the notes after the results.", "structure": {"cell": {"a": 6.646, "b": 7.492, "c": 13.227, "beta": 110.95}, "sites": [["Nd", "4e", 0.0282, 0.2446, 0.2915], ["Nd", "4e", 0.4117, 0.7413, 0.485], ["Nd", "4e", 0.4695, 0.0008, 0.745], ["Ir", "2a", 0, 0, 0], ["Ir", "2c", 0, 0, 0.5], ["O", "4e", 0.0213, 0.5473, 0.3627], ["O", "4e", 0.0809, 0.0408, 0.661], ["O", "4e", 0.0909, 0.7497, 0.549], ["O", "4e", 0.2935, 0.0411, 0.5158], ["O", "4e", 0.326, 0.0397, 0.054], ["O", "4e", 0.3381, 0.7248, 0.8017], ["O", "4e", 0.3927, 0.236, 0.3299]], "relaxed_in": "r²SCAN", "starting_structure": "a calculated one from the Materials Project"}, "values": {"refractive_index_at_long_wavelengths": 2.34, "electronic_permittivity": 5.47, "refractive_index_at_589_nm": 2.48, "refractive_index_at_589_nm_by_polarisation": {"along b": 2.42, "at 35° from c": 2.52, "at 14° from a": 2.57}, "birefringence_at_long_wavelengths": 0.116, "birefringence_at_589_nm": 0.151, "abbe_number": null, "onset_of_direct_absorption_at_1_per_μm_eV": 1.91, "onset_above_band_gap_eV": 0.06, "onset_of_direct_absorption_at_10_per_μm_eV": 2.01, "direct_absorption_at_589_nm_per_μm": 9.0, "efficiency_of_an_ideal_solar_cell_0.5_μm_thick_by_direct_absorption_percent": 23.1}, "ground_state": {"method": "r²SCAN", "program": "our DFT code", "energy_above_hull_meV_per_atom": 0, "magnetic_order_without_4f_moments": "ferrimagnetic"}, "notes_on_the_results": {"notes": ["Every transition is moved up by 1.22 eV, which makes the least direct gap 1.91 eV, as in HSE06. The band gap in HSE06 is 1.85 eV, and without phonons nothing is absorbed between the two.", "The transition across r²SCAN's least direct gap, at a point near k = (0.08, 0.39, −0.17), is weak: its Kane energy 2|p|²/m is 0.01 eV, as a mean over polarisations. The first transition at that point whose mean Kane energy is 1 eV or more lies 2.46 eV higher. But absorption is strong just above that gap, so the transition across the least direct gap doesn't describe the edge.", "The polarisations' onsets lie close together: their spread, from where one reaches 1 per μm to where all do, is 0.03 eV.", "Up to 9 eV, the mean ε₂, smoothed by 0.1 eV, has peaks of 2.4 at 2.5 eV and 3.6 at 4.0 eV.", "Light of 589 nm lies above the direct gap, so the index there is the real part of a complex one, which we haven't tested and which can change fast with the wavelength. The mean index doesn't rise from 656 nm to 486, where it is 2.76 and 2.30, so it has no Abbe number.", "Sunlight (AM1.5G) offers 18.3 mA/cm² above the band gap of 1.85 eV, of which a film 500 nm thick on a mirror, with no reflection at its front, absorbs 16.2 by direct transitions. With only the radiative loss of a perfect absorber with that gap, a film's efficiency would be 23.1%. That is as uncertain as the absorption near the edge.", "The remaining notes are on the crystal's structure and ground state.", "Its opposed Ir moments are equal, as in an antiferromagnet, and it counts as ferrimagnetic only because no symmetry relates their sites.", "The ground state's band edges weren't searched for again with spin–orbit coupling, so its gap with that may be too wide.", "Without a U, the gap in r²SCAN of a compound with moments on an open d shell can be several times too narrow.", "By the formula's charges, its Ir has four 5d electrons, and in an octahedron spin–orbit coupling usually leaves such an ion with no moment (J = 0). So the real crystal may well have no moments on Ir, and no order of them. In our tests K₂OsBr₆ and Ba₂YIrO₆ kept their moments even with the coupling, though both are really non-magnetic (Warzanowski et al., doi:10.1103/PhysRevB.108.125120, 2023; and Hammerath et al., arXiv:1707.06027, 2017)."]}, "run_times": {"this_property": ["Our DFT code, HSE06 single point with band energies (44 atoms, 18 k-points, bands at 9 k-points, spin-polarised): 31 min on 32 vCPUs (AMD EPYC).", "Our DFT code, r²SCAN single point with independent-particle optics (44 atoms, 72 k-points, 395 bands, k·p interpolation between the k-points, spin-polarised): 3.3 min on 16 vCPUs (AMD EPYC).", "Our DFT code, r²SCAN single point with independent-particle optics (44 atoms, 72 k-points, 1 k-point for the optics, 136 empty bands, spin-polarised): 3.6 min on 16 vCPUs (AMD EPYC).", "Together these used 18 vCPU-hours."]}}